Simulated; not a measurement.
{"formula": "GdSc3(BO3)4", "space_group": "R32", "property": "refractive index and optical absorption", "method": {"name": "r²SCAN by independent particles, moved to HSE06's gap, without excitons, local fields, phonons or spin–orbit coupling", "program": "dft", "known_error": "We have no test on magnets, and in our tests on 54 other crystals with direct gaps over 1.2 eV, it missed the refractive index measured below the gap by 3% on average."}, "notes": ["In a magnet one shift for all transitions is crude, and those within an ion's own shell, which colour many such crystals, are missing. r²SCAN misplaces the f levels of Gd, so the transitions from or to them are unreliable.", "The onsets share the error of HSE06's gap. In our tests on 19 crystals other than halides to which it gave over 6 eV, HSE06 missed the measured gap, mostly an edge of absorption, by 0.65 eV on average, and was usually too narrow.", "The remaining notes are on the crystal's structure and ground state.", "The gap in r²SCAN is typically 20 to 30% too narrow, by our tests.", "r²SCAN can choose the wrong magnetic order, or give one to a crystal that really has none."], "caution": "The crystal's structure or ground state is in some doubt; see the notes after the results.", "values": {"refractive_index_at_long_wavelengths": 1.74, "electronic_permittivity": 3.02, "refractive_index_at_589_nm": 1.75, "refractive_index_at_589_nm_by_polarisation": {"across c": 1.77, "along c": 1.72}, "birefringence_at_long_wavelengths": 0.053, "birefringence_at_589_nm": 0.055, "abbe_number": 71, "onset_of_direct_absorption_at_1_per_μm_eV": 7.0, "onset_above_band_gap_eV": 0.52, "onset_of_direct_absorption_at_10_per_μm_eV": 8.24, "direct_absorption_at_589_nm_per_μm": 0, "efficiency_of_an_ideal_solar_cell_0.5_μm_thick_by_direct_absorption_percent": 0.0}, "structure": {"cell": {"a": 9.769, "c": 7.892}, "sites": [["Gd", "3a", 0, 0, 0], ["Sc", "9d", 0.546, 0, 0], ["B", "3b", 0, 0, 0.5], ["B", "9e", 0.4532, 0, 0.5], ["O", "9e", 0.5935, 0, 0.5], ["O", "9e", 0.8595, 0, 0.5], ["O", "18f", 0.0176, 0.2074, 0.1772]], "relaxed_in": "r²SCAN", "starting_structure": "a guess, made by putting other elements into another crystal's structure, and relaxing or resizing it with learned potentials"}, "ground_state": {"method": "r²SCAN", "program": "dft", "energy_above_hull_meV_per_atom": 8, "magnetic_order": "ferromagnetic", "kind_of_order_is_decided_in_this_method": false}, "notes_on_the_results": {"notes": ["Every transition is moved up by 2.74 eV, which makes the least direct gap 6.72 eV, as in HSE06. The band gap in HSE06 is 6.48 eV, and without a phonon or the flip of a spin nothing is absorbed between the two.", "The transition across r²SCAN's least direct gap, at Γ, is forbidden or nearly so: its Kane energy 2|p|²/m is under 0.01 eV. The first transition at that point whose mean Kane energy is 1 eV or more lies 1.77 eV higher.", "Some polarisation reaches 1 per μm at 6.96 eV, and at 7.06 eV all of them do, a spread of 0.10 eV. By axis, it is first reached at 6.96 eV across c and 7.06 eV along c.", "Up to 14 eV, the mean ε₂, smoothed by 0.1 eV, has peaks of 0.20 at 7.3 eV, 3.7 at 9.5 eV and 4.6 at 12.3 eV.", "The remaining notes are on the crystal's structure and ground state.", "Learned potentials relaxed some other structures of this formula and put them higher, and DFT didn't calculate them, so one may still be lower.", "The magnetic order is undecided, since the lowest states are too close to rank with confidence."]}, "run_times": {"this_property": ["HSE06 single point with band energies (20 atoms, 3×3×3 k-mesh, bands at 4 k-points, spin-polarised): 62 s on 16 vCPUs (Intel Xeon).", "r²SCAN single point with independent-particle optics (20 atoms, 6×6×6 k-mesh, 150 bands, k·p interpolation between the k-points, spin-polarised): 1.9 min on 16 vCPUs (Intel Xeon).", "r²SCAN single point with independent-particle optics (20 atoms, 6×6×6 k-mesh, 1 k-point for the optics, 59 empty bands, spin-polarised): 51 s on 16 vCPUs (Intel Xeon).", "Together these used 60 vCPU-minutes."]}}